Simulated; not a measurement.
{"property": "adsorption energy", "adsorbate": "MeSH", "adsorbate_name": "methanethiol", "adsorbate_formula": "CH4S", "surface": "α-cristobalite SiO₂(101) with 4.9 single silanols per nm²", "series": ["Adsorption of H2S and the thiols, RSH, on α-cristobalite SiO₂(101) with 4.9 single silanols per nm², changing the group R", "Adsorption of MeSH on hydroxylated crystalline oxides, changing the oxide", "Adsorption of MeSH on hydroxylated SiO₂, changing its form and face", "Adsorption of MeSH on the metals, nitrides and oxides that meet in selective deposition, changing the surface"], "definition": "The energy of the slab with one adsorbate, less those of the relaxed clean slab and the free adsorbate, so that a negative one means binding. It has no zero-point, thermal or spin–orbit term.", "method": "Plane-wave PAW DFT, with a dipole correction and Gaussian smearing of 0.01 eV, extrapolated to none. r²SCAN+rVV10 relaxed the slabs at a cutoff of 570 eV with the Γ point. rev-vdW-DF2, RPBE-D3, HSE06-D3 and ωB97M-V are self-consistent single points on those structures, at 510 eV (570 for ωB97M-V). D3 is the dftd3 library's, with zero damping for RPBE and Becke–Johnson damping for HSE06. The free adsorbate is in a box, at Γ. The DFT code's cutoffs are the middle of a smooth edge, and its single points have its search for lower electronic states. The slab's runs have no spin, and that with the adsorbate was tested for a magnetic state.", "slab": "The slab was cut from the bulk crystal, with two sheets of tetrahedra. Its lowest layers are held at the bulk's places, and their cut bonds are capped with H. Its top was annealed with the learned potential PET-MAD-S 1.6, and r²SCAN+rVV10 then chose among several forms. Its cell has 64 O, 32 Si and 16 H, and one adsorbate on one side, which is 0.61 per nm².", "search": "The learned potential PET-MAD with D3 proposed poses from 80 starts and 48 further moves. DFT took a few steps in 10 trials, and went on to relax 4. The search was for the whole molecule, and didn't look for its reactions, whose products may lie much lower. Starts were put in contact, so a barrier may lie between the gas and a structure here.", "known_errors": "Against 14 measured energies of small molecules on hydroxylated silica, r²SCAN+rVV10 failed our check. It missed them by 0.51 eV on average (95% of their mean), mostly binding too strongly, and changes between like cases by 0.30 eV (326%). The other methods' errors in the energies were 83% in rev-vdW-DF2, 78% in RPBE-D3, 101% in HSE06-D3 and 93% in ωB97M-V. All but one of those cases set a powder against the best site of a small patch of glass, which has deep hollows and strained Si. They leave out additions across a Si–O bond, by a rule made after the first results. On quartz, the one crystal, r²SCAN+rVV10's error was 5%. In 76 adsorptions of molecules on silicon and, less often, its oxide and nitride, mostly weak ones, the mean differences from our values corrected to CCSD(T) were 8% (0.05 eV) for r²SCAN+rVV10, 10% for rev-vdW-DF2, 12% for ωB97M-V, 15% for RPBE-D3 and 17% for HSE06-D3. In 70 random cases, two searches that were at least as thorough as this one differed by over 0.05 eV in five (by up to 1.2 eV, or about 50%), and in a sixth only one of them found a minimum with the molecule whole. So a lower structure is missed in a few per cent or more. In 25 cases, 1.3 to 2 times the area moved the energy by 0.02 eV on average (1%), and 0.19 at most. In 27 cases on nine crystalline faces, a slab half as thick again moved it by 0.01 eV on average (1%) and 0.08 at most, but on rutile TiO₂(110) the thickness moved it by up to 0.3 eV (12%).", "adsorption_energy_eV": {"r²SCAN+rVV10": -0.54, "rev-vdW-DF2": -0.51, "RPBE-D3": -0.5, "HSE06-D3": -0.59, "ωB97M-V": -0.51}, "agreement": "The 5 functionals agree on the sign. They span 0.09 eV, or 17% of r²SCAN+rVV10's value.", "log10_of_the_desorption_rate_per_s": {"about": "Only an estimate, which takes the binding energy for the barrier. Its prefactor of 1e15 per second is assumed, and could be off by two or three powers of ten. Each 0.1 eV of error in the energy is about another, and r²SCAN+rVV10 mostly binds too strongly, so the true rate is probably higher, and may lie outside the range. A reaction may come first.", "150 °C": {"r²SCAN+rVV10": 9, "range_over_the_functionals": [8, 9]}, "300 °C": {"r²SCAN+rVV10": 10, "range_over_the_functionals": [10, 11]}}, "in_r²SCAN+rVV10": {"geometry": {"about": "A bond here is a distance within 0.4 Å of the sum of two covalent radii, or 0.3 Å with H.", "binding": "No atom of it is within bonding distance of the surface. It donates 1 hydrogen bond and accepts 1 hydrogen bond.", "hydrogen_bonds_ang": [{"surface O–H···S": 2.22}, {"adsorbate S–H···O": 2.27}], "height_of_its_lowest_C_over_the_outermost_O_ang": 1.12, "its_most_changed_bonds_free_and_adsorbed_ang": {"S–C": [[1.813, 1.818]], "S–H": [[1.342, 1.345]], "C–H": [[1.088, 1.087], [1.087, 1.087], [1.088, 1.088]]}, "largest_move_in_the_slab_but_for_H_ang": {"O": 0.19}, "shortest_distance_to_its_periodic_images_ang": 9.8}, "parts_of_the_energy_eV": {"straining_the_slab": 0.07, "straining_the_adsorbate": 0.0, "joining_the_two_in_those_shapes": -0.61}, "rVV10's_term_within_the_whole_eV": -0.17, "bader_charges_e": {"net_on_the_adsorbate's_atoms": 0.05, "at_its_closest_bonds_before_and_after": {"surface H (which had bonds to 1 O)": [0.62, 0.62], "adsorbate S (which had bonds to 1 C and 1 H)": [0.02, -0.03], "adsorbate H (which had bonds to 1 S)": [-0.06, 0.01], "surface O (which had bonds to 1 H and 1 Si)": [-1.45, -1.45]}}, "dipole_of_the_free_adsorbate_debye": 1.59, "shift_of_the_vacuum_level_on_adsorption_eV": -0.02, "vibrations": {"about": "Harmonic and unscaled. The slab is fixed. Modes against the surface are rough, and those under 100 cm⁻¹ aren't listed.", "free_per_cm": [3139, 3135, 3045, 2685, 1483, 1469, 1348, 1098, 976, 801, 710, 241], "adsorbed_per_cm": [3158, 3146, 3053, 2656, 1474, 1463, 1347, 1103, 981, 813, 701, 409, 172, 121], "change_of_zero_point_energy_on_adsorption_eV": 0.05}, "other_relaxed_structures": [{"binding": "No atom of it is within bonding distance of the surface. It accepts 1 hydrogen bond.", "energy_from_the_same_zero_eV": -0.54}], "structure": {"about": "In Å, from the slab's nearest atom, with z along the outward normal.", "cell_ang": [[12.857, 0.0, 0.0], [-2.052, 12.692, 0.0], [0.0, 0.0, 29.0]], "adsorbate": ["C 2.96 0.64 0.49", "S 1.73 -0.39 1.34", "H 2.89 0.52 -0.59", "H 2.73 1.68 0.74", "H 3.96 0.40 0.83", "H 2.17 -1.57 0.88"], "nearest_atoms_of_the_slab": ["H 0.00 0.00 0.00", "O 3.07 -2.98 -0.65", "O 3.43 2.11 -2.66", "H 0.57 -3.15 -0.57", "O 2.06 -1.37 -2.40", "O 0.91 1.97 -1.96", "O 4.65 -1.26 -1.97", "H 3.36 -3.90 -0.54", "Si 3.38 -2.25 -2.07", "O -0.72 0.33 -0.58", "Si 1.97 2.73 -2.92", "O 5.22 3.12 -0.95", "Si 4.98 2.47 -2.42", "O -0.32 -3.31 -0.90", "O 5.81 1.09 -2.55", "Si -0.36 0.97 -2.02", "H 6.13 3.10 -0.63", "Si 5.70 -0.48 -2.92"]}}, "orbital_levels_from_the_vacuum_eV": {"about": "A thin slab's edges differ from a thick crystal's, and may be those of either face. An empty level within 1.2 eV of the vacuum is left out.", "r²SCAN+rVV10": {"clean_slab_over_the_whole_zone": {"highest_filled": -8.31, "lowest_empty": -1.59}, "free_adsorbate": {"highest_filled": -5.79}, "with_the_adsorbate_on_the_mesh": {"highest_filled": -6.5, "lowest_empty": -1.57, "shares_of_those_on_the_adsorbate": [0.87, 0.07]}}, "HSE06": {"clean_slab_over_the_whole_zone": {"highest_filled": -9.17, "lowest_empty": -1.4}, "free_adsorbate": {"highest_filled": -6.43}, "with_the_adsorbate_on_the_mesh": {"highest_filled": -7.09, "lowest_empty": -1.38, "shares_of_those_on_the_adsorbate": [0.87, 0.1]}}}, "runs_below": "They are those on the slab with its adsorbate, and any that ran out of memory. The references' had like inputs, and are left out with their warnings. The first steps were stopped after six on purpose, which the DFT code can call a failure.", "run_times": ["search for poses with the learned potential PET-MAD-S 1.6.0 and D3 (118 atoms): 1,380 s on 16 vCPUs (AMD EPYC).", "r²SCAN+rVV10 first steps from several poses in the DFT code, 3 runs (118 atoms): 201 to 406 s each on 8 vCPUs (AMD EPYC).", "r²SCAN+rVV10 relaxation, 4 runs (118 atoms): 65 to 192 s each on 8 vCPUs (AMD EPYC).", "r²SCAN+rVV10 forces at displaced structures, for vibrations, in the DFT code (118 atoms): 1,115 s on 8 vCPUs (AMD EPYC).", "r²SCAN+rVV10 single point, 2 runs (118 atoms): 133 to 223 s each on 8 vCPUs (AMD EPYC).", "rev-vdW-DF2 and RPBE single points (118 atoms): 57 s on 8 vCPUs (AMD EPYC).", "HSE06 single point (118 atoms): 15 s on one H200.", "ωB97M-V single point (118 atoms): 25 s on one H200."]}